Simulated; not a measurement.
{"formula": "LaSiBO5", "space_group": "P3_121", "property": "Bader charges", "method": {"name": "r²SCAN, with Bader's analysis of the density", "program": "our DFT code", "known_error": "In our tests on over 100 crystals, our DFT code's and VASP's mean charges of an element differed by 0.01 e in the median, and by about 0.3 e at most, in perchlorates, where our DFT code's match a calculation with all the electrons."}, "notes": ["Sites are numbered by element in the order of the structure's list, and are given only where an element's atoms differ by 0.05 e or more.", "A Bader charge is not an oxidation state: in a salt it's usually smaller, and in an alloy it also counts how the atoms share the space.", "Our own script averages the atoms' charges, and gives any maximum of the density on a bond between two like atoms of a non-metal or metalloid to those atoms.", "The remaining notes are on the crystal's structure and ground state.", "The gap in r²SCAN is typically 20 to 30% too narrow, by our tests."], "values": {"mean_charges_e": {"La": 2.3, "Si": 3.31, "B": 2.44, "O": -1.61}, "charges_of_unlike_sites_e": {"O1": -1.63, "O2": -1.57, "O3": -1.64}, "mean_basin_volumes_Å3": {"La": 17.9, "Si": 2.8, "B": 1.1, "O": 14.0}}, "structure": {"cell": {"a": 6.839, "c": 6.797}, "sites": [["La", "3a", 0.3981, 0, "1/3"], ["Si", "3b", 0.4165, 0, "5/6"], ["B", "3a", 0.8917, 0, "1/3"], ["O", "3b", 0.9607, 0, "5/6"], ["O", "6c", 0.1371, 0.6042, 0.3308], ["O", "6c", 0.1526, 0.3434, 0.0289]], "relaxed_in": "r²SCAN", "starting_structure": "a measured one from the Crystallography Open Database"}, "ground_state": {"method": "r²SCAN", "program": "our DFT code", "energy_above_hull_meV_per_atom": 0, "magnetic_order": "none"}, "notes_on_the_results": {"notes": ["The remaining notes are on the crystal's structure and ground state.", "The crystal's relaxation began in space group P3_1 with 24 atoms in the primitive cell, and ended within 0.03 Å of the higher symmetry of space group P3_121."]}, "run_times": {"this_property": ["Our DFT code, r²SCAN single point with Bader charges (24 atoms, 150 k-points): 9 s on 16 vCPUs (AMD EPYC)."]}}